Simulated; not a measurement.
{"formula": "HfSiO4", "space_group": "I4_1/amd", "property": "a dopant's or impurity's charge states, levels and formation energy", "of": {"defect": "Mo on Si's site"}, "series": ["Guests on Si's site in HfSiO4 (I4_1/amd)", "Mo on Si's site in different crystals"], "results": {"r²SCAN": {"method": {"name": "r²SCAN supercell at one k-point, searched from several starting structures in PBEsol, corrected for its size, and set against HSE06's band edges, with the energies of the states that are stable or nearly so from a larger supercell of 252 atoms", "program": "VASP 6.6.1 for the supercells and the alignment of the band edges, and our DFT code for the host's permittivities, gap in HSE06 and competing phases, with our own scripts for the search, the relaxations and the size correction", "known_error": "As it's run here, against 33 measured levels of 4d and 5d metals on a site (21 in Si or Ge), this method was 0.18 eV off on average, or 14% of the gap (35% at worst), and mostly too high, where guessing mid-gap is 26% off. Any that it didn't find in the gap (5) count as at its edge. That passed our mark. The tests of the method as it's run here weren't blind: the calculation, and our rules for which values count, were refined after results on those cases had been seen, though nothing was fitted to them. Formation energies were checked only for 8 interstitial 3d metals in Si, and were 0.43 eV (16%) from measured ones on average, and mostly too low.", "formation_energies": "They are VASP's, all raised by 0.05 eV, which is our DFT code's difference from it on single points at a charge of +1, each with its own elements. That is because VASP's PAW files here are lighter. At a charge of −3 the shifted energy still lies about 0.10 eV below our DFT code's."}, "values": {"host_band_gap_in_HSE06_eV": 7.25, "stable_charges": [2, 1, 0, -1, -3, -4], "further_charges_may_be_stable": true, "transition_levels": [{"charges": "+2/+1", "above_valence_band_eV": 3.0, "below_conduction_band_eV": 4.25}, {"charges": "+1/0", "above_valence_band_eV": 3.78, "below_conduction_band_eV": 3.46}, {"charges": "0/-1", "above_valence_band_eV": 5.23, "below_conduction_band_eV": 2.02}, {"charges": "-1/-3", "above_valence_band_eV": 6.29, "below_conduction_band_eV": 0.96}, {"charges": "-3/-4", "above_valence_band_eV": 6.56, "below_conduction_band_eV": 0.69}], "formation_energy_with_fermi_level_at_valence_band_top_eV": {"+2": -3.96, "+1": -0.97, "0": 2.81, "-1": 8.04, "-2": 14.53, "-3": 20.62, "-4": 27.18}, "formation_energy_with_fermi_level_in_mid_gap_eV": 2.65, "growth_for_these_energies": {"favours_the_defect": "most", "chemical_potentials_from_elements_at_0_K_eV": {"Mo": -2.09, "Si": -5.05}, "in_equilibrium_with": ["solid MoO₂ from the Materials Project", "solid HfO₂ from the Materials Project"]}, "unpaired_electrons": {"+2": 0, "+1": 1, "0": 2, "-1": 3, "-3": 3, "-4": 2}, "capture_of_a_carrier": {"charge_before": 0, "captures": "hole", "zero_phonon_line_eV": 3.78, "relaxation_energy_eV": 1.07, "mean_phonon_energy_meV": 85, "huang_rhys_factor": 12.6, "classical_barrier_to_nonradiative_capture_eV": 1.73, "emission_peak_if_radiative_eV": 2.72, "emission_width_at_300_K_eV": 0.74}}, "bader_charges": {"method": "Bader's partition of r²SCAN's density in our DFT code, on VASP's structures and spins, in units of e. They are usually much smaller than formal charges.", "by_the_cell's_charge": {"+2": {"guest": 2.77, "atom_that_it_replaces": 3.32, "nearest_neighbours": [{"element": "O", "count": 4, "mean_charge": -1.06, "in_the_perfect_crystal": -1.53}]}, "+1": {"guest": 2.47, "atom_that_it_replaces": 3.32, "nearest_neighbours": [{"element": "O", "count": 4, "mean_charge": -1.14, "in_the_perfect_crystal": -1.53}]}, "0": {"guest": 2.18, "atom_that_it_replaces": 3.32, "nearest_neighbours": [{"element": "O", "count": 4, "mean_charge": -1.21, "in_the_perfect_crystal": -1.53}]}, "−1": {"guest": 1.82, "atom_that_it_replaces": 3.32, "nearest_neighbours": [{"element": "O", "count": 4, "mean_charge": -1.26, "in_the_perfect_crystal": -1.53}]}, "−3": {"guest": 1.35, "atom_that_it_replaces": 3.32, "nearest_neighbours": [{"element": "O", "count": 4, "mean_charge": -1.29, "in_the_perfect_crystal": -1.53}]}, "−4": {"guest": 1.14, "atom_that_it_replaces": 3.32, "nearest_neighbours": [{"element": "O", "count": 4, "mean_charge": -1.28, "in_the_perfect_crystal": -1.53}]}}}, "second_code": {"method": "Our DFT code repeated the stable states in r²SCAN as single points on VASP's structures and spins, with its own PAW files and its own energies of the elements. It then searched each for a lower electronic state, with the spin free and the atoms held. The structures, the band edges, any change in a larger supercell and any hydrogen-like estimate are taken from the first calculation, so those aren't checked.", "levels_above_valence_band": {"(+2/+1)": {"VASP_eV": 3.0, "dft_eV": 2.99, "difference_as_percent_of_the_gap": -0.1}, "(+1/0)": {"VASP_eV": 3.78, "dft_eV": 3.8, "difference_as_percent_of_the_gap": 0.2}, "(0/−1)": {"VASP_eV": 5.23, "dft_eV": 5.25, "difference_as_percent_of_the_gap": 0.4}, "(−1/−3)": {"VASP_eV": 6.29, "dft_eV": 6.32, "difference_as_percent_of_the_gap": 0.4}, "(−3/−4)": {"VASP_eV": 6.56, "dft_eV": 6.47, "difference_as_percent_of_the_gap": -1.2}}, "formation_energy_from_the_elements_in_mid_gap": {"VASP_eV": 5.56, "dft_eV": 5.62, "difference_as_percent": 0.9}, "search_by_charge": {"+2": "It found no state more than 0.05 eV lower.", "+1": "It found no state more than 0.05 eV lower.", "0": "It found no state more than 0.05 eV lower.", "−1": "It found no state more than 0.05 eV lower.", "−3": "It found no state more than 0.05 eV lower.", "−4": "It found no state more than 0.05 eV lower."}}, "g0w0": {"method": "Our DFT code ran G₀W₀ from r²SCAN, without spin–orbit coupling, on the host's own cell, with a k-mesh of 3×3×3, and on the defect's closed shells, with the supercell's 96 sites and one k-point. A closed shell's quasiparticle gives the level with the atoms held, and our own code corrects that for the cell's size, taking its charge as a point. VASP's energy of the relaxation that follows is added where an electron leaves, and subtracted where one arrives. A level that takes several electrons at once is the mean of its steps. These levels weren't converged in the cell's size or checked against measurements, and a d or f level can depend strongly on the functional from which G₀W₀ starts.", "host's_gap_eV": 8.12, "levels": {"(+2/+1)": {"r²SCAN's_level_as_percent_of_HSE06's_gap": 41, "G₀W₀'s_level_above_its_valence_band_eV": 3.19, "as_percent_of_its_gap": 39, "steps": [{"from_charge": 2, "to_charge": 1, "G₀W₀'s_level_with_the_atoms_held_eV": 4.32, "r²SCAN's_relaxation_energy_eV": 1.15, "change_in_a_larger_supercell_eV": 0.03}]}}}}, "HSE06": {"method": {"name": "HSE06 supercell at one k-point, with the atoms relaxed from where r²SCAN left them after a search in PBEsol, and corrected for its size, with r²SCAN's changes of energy in a larger supercell of 252 atoms", "program": "Our DFT code, after the semilocal runs in VASP 6.6.1, with our own scripts for the search, the relaxations and the size correction", "known_error": "As it's run here, against 33 measured levels of 4d and 5d metals on a site (21 in Si or Ge), this method was 0.12 eV off on average, or 10% of the gap (32% at worst), and mostly too high, where guessing mid-gap is 26% off. Any that it didn't find in the gap (6) count as at its edge. That passed our mark. The tests of the method as it's run here weren't blind: the calculation, and our rules for which values count, were refined after results on those cases had been seen, though nothing was fitted to them."}, "values": {"host_band_gap_eV": 7.25, "stable_charges": [2, 1, 0, -1, -3, -4], "further_charges_may_be_stable": true, "transition_levels": [{"charges": "+2/+1", "above_valence_band_eV": 2.81, "below_conduction_band_eV": 4.43}, {"charges": "+1/0", "above_valence_band_eV": 3.69, "below_conduction_band_eV": 3.56}, {"charges": "0/-1", "above_valence_band_eV": 5.14, "below_conduction_band_eV": 2.1}, {"charges": "-1/-3", "above_valence_band_eV": 6.45, "below_conduction_band_eV": 0.8}, {"charges": "-3/-4", "above_valence_band_eV": 6.49, "below_conduction_band_eV": 0.75}], "capture_of_a_carrier": {"charge_before": 0, "captures": "hole", "zero_phonon_line_eV": 3.69, "relaxation_energy_eV": 1.04, "mean_phonon_energy_meV": 89, "huang_rhys_factor": 11.7, "classical_barrier_to_nonradiative_capture_eV": 1.68, "emission_peak_if_radiative_eV": 2.65, "emission_width_at_300_K_eV": 0.74}}}, "DD-RSH-CAM": {"method": {"name": "DD-RSH-CAM supercell at one k-point, with the atoms relaxed from where r²SCAN left them after a search in PBEsol, and corrected for its size, with r²SCAN's changes of energy in a larger supercell of 252 atoms", "program": "Our DFT code, after the semilocal runs in VASP 6.6.1, with our own scripts for the search, the relaxations and the size correction", "known_error": "As it's run here, against 31 measured levels of 4d and 5d metals on a site (21 in Si or Ge), this method was 0.17 eV off on average, or 13% of the gap (32% at worst), and mostly too high, where guessing mid-gap is 25% off. Any that it didn't find in the gap (6) count as at its edge. That passed our mark. It gave no value for 2 more. The tests of the method as it's run here weren't blind: the calculation, and our rules for which values count, were refined after results on those cases had been seen, though nothing was fitted to them."}, "values": {"host_band_gap_eV": 8.89, "stable_charges": [2, 1, 0, -1, -3, -4], "further_charges_may_be_stable": true, "transition_levels": [{"charges": "+2/+1", "above_valence_band_eV": 3.61, "below_conduction_band_eV": 5.28}, {"charges": "+1/0", "above_valence_band_eV": 4.41, "below_conduction_band_eV": 4.48}, {"charges": "0/-1", "above_valence_band_eV": 6.04, "below_conduction_band_eV": 2.86}, {"charges": "-1/-3", "above_valence_band_eV": 7.68, "below_conduction_band_eV": 1.22}, {"charges": "-3/-4", "above_valence_band_eV": 7.89, "below_conduction_band_eV": 1.0}], "capture_of_a_carrier": {"charge_before": 1, "captures": "electron", "zero_phonon_line_eV": 4.48, "relaxation_energy_eV": 1.24, "mean_phonon_energy_meV": 100, "huang_rhys_factor": 12.5, "classical_barrier_to_nonradiative_capture_eV": 2.11, "emission_peak_if_radiative_eV": 3.24, "emission_width_at_300_K_eV": 0.85}}}}, "agreement": "The functionals r²SCAN, HSE06 and DD-RSH-CAM agree that this defect can turn positive (a donor level) or negative (an acceptor level), and that it is stable at a charge of +2, +1, 0, −1, −3 and −4. A level counts here however deep it is, and needn't dope the crystal. Further charges may be stable in each. Of the levels that can be compared, (0/−1) differs most: r²SCAN, HSE06 and DD-RSH-CAM put it 72%, 71% and 68% of the way up their gaps, and differ by 4% of the gap. These results aren't independent: the hybrids start from r²SCAN's structures and spins, or from each other's, and try no other charge, and r²SCAN takes HSE06's band edges.", "formation_energy_from_the_elements_in_mid_gap": {"about": "The guest comes from its element at 0 K, and any atom that it replaces returns to its own, so no compound limits their chemical potentials. The Fermi level is in the middle of HSE06's gap, and each method has its own lowest charge there. The elements have r²SCAN's structures and magnetic orders in each method, but for weak moments and moves worth under 0.05 eV, and any change that r²SCAN found in a larger supercell is added in each. Unless it's noted otherwise, the r²SCAN and rev-vdW-DF2 values are VASP's, shifted by our DFT code's difference from it on single points in r²SCAN. The HSE06 value comes from the same code and supercells as its levels, with no dispersion forces. The rev-vdW-DF2 value comes from single points in VASP on r²SCAN's structures and spins, at each charge within 0.5 eV of the lowest in r²SCAN. HSE06's and rev-vdW-DF2's formation energies haven't been checked against measurements. HSE06's value rests on elemental Mo, and a hybrid is poorly suited to a metal with partly filled d bands.", "r²SCAN": {"program": "VASP, shifted towards our DFT code", "charge": 1, "energy_eV": 5.62}, "HSE06": {"program": "our DFT code", "charge": 1, "energy_eV": 5.66, "by_charge_with_fermi_level_at_valence_band_top_eV": {"+2": -0.78, "+1": 2.04, "0": 5.72, "−1": 10.87, "−3": 23.76, "−4": 30.25}}, "rev-vdW-DF2": {"program": "VASP, shifted towards our DFT code", "charge": 1, "energy_eV": 5.65}, "agreement": {"on_the_sign": "they agree", "spread_eV": 0.04, "spread_as_percent_of_the_mean_size": 1}}, "explaining_quantities": {"about": "These are for the first supercell, and the charges that came out stable, except those whose energy is only an estimate. Each functional relaxes from the last one's structure, and stops once it's predicted to gain under 8 meV more (16 in r²SCAN, after its first step), so distances may be a few hundredths of an Å off its own minimum, or still the last one's. One k-point can split bonds that should be equal, by as much as 6% for a soft centre in a narrow gap, and so a splitting of that size doesn't show a real distortion. A guest's move off its site may be false too. Orbitals are Kohn–Sham ones at the supercell's one k-point, which misses the band edges, and count from that functional's own valence-band top with no correction for the cell's charge, so they aren't transition levels. The nearest atoms needn't all be bonded.", "host_band_edges_on_r²SCAN's_structure_with_the_mean_potentials_aligned": {"r²SCAN": {"valence_band_top_eV": 0.0, "conduction_band_bottom_eV": 5.95}, "HSE06": {"valence_band_top_eV": -0.82, "conduction_band_bottom_eV": 6.43}}, "host_static_permittivity_in_r²SCAN_principal_values": [11.6, 11.6, 11.6], "r²SCAN": {"moments_and_shares": "within VASP's atomic spheres", "nearest_atoms_of_the_replaced_atom_Å": {"O": [1.63, 1.63, 1.63, 1.63]}, "by_charge": {"+2": {"nearest_atoms_Å": {"O": [1.75, 1.75, 1.75, 1.75]}, "guest_off_its_site_Å": 0.0, "largest_move_of_a_host_atom_Å": 0.16, "the_cell's_moment_μB": 0, "highest_filled_orbital": {"eV": -0.05, "percent_on_the_guest": 0}, "lowest_empty_orbital": {"eV": 2.77, "percent_on_the_guest": 66}}, "+1": {"nearest_atoms_Å": {"O": [1.8, 1.8, 1.8, 1.8]}, "guest_off_its_site_Å": 0.0, "largest_move_of_a_host_atom_Å": 0.23, "the_cell's_moment_μB": 1, "moment_on_the_guest_μB": 0.74, "highest_filled_orbital": {"eV": 2.27, "percent_on_the_guest": 68}, "lowest_empty_orbital": {"eV": 3.21, "percent_on_the_guest": 68}}, "0": {"nearest_atoms_Å": {"O": [1.85, 1.85, 1.85, 1.85]}, "guest_off_its_site_Å": 0.0, "largest_move_of_a_host_atom_Å": 0.25, "the_cell's_moment_μB": 2, "moment_on_the_guest_μB": 1.52, "highest_filled_orbital": {"eV": 3.0, "percent_on_the_guest": 71}, "lowest_empty_orbital": {"eV": 4.5, "percent_on_the_guest": 71}}, "-1": {"nearest_atoms_Å": {"O": [1.92, 1.92, 1.92, 1.92]}, "guest_off_its_site_Å": 0.0, "largest_move_of_a_host_atom_Å": 0.35, "the_cell's_moment_μB": 3, "moment_on_the_guest_μB": 2.29, "highest_filled_orbital": {"eV": 4.14, "percent_on_the_guest": 73}, "lowest_empty_orbital": {"eV": 5.72, "percent_on_the_guest": 36}}, "-3": {"nearest_atoms_Å": {"O": [1.93, 1.99, 1.99, 2.23]}, "guest_off_its_site_Å": 0.67, "largest_move_of_a_host_atom_Å": 0.74, "the_cell's_moment_μB": 3, "moment_on_the_guest_μB": 2.33, "highest_filled_orbital": {"eV": 3.81, "percent_on_the_guest": 72}, "lowest_empty_orbital": {"eV": 5.63, "percent_on_the_guest": 48}}, "-4": {"nearest_atoms_Å": {"O": [1.91, 2.0, 2.05, 2.09]}, "guest_off_its_site_Å": 0.53, "largest_move_of_a_host_atom_Å": 1.56, "the_cell's_moment_μB": 2, "moment_on_the_guest_μB": 1.45, "highest_filled_orbital": {"eV": 3.91, "percent_on_the_guest": 68}, "lowest_empty_orbital": {"eV": 4.79, "percent_on_the_guest": 58}}}}, "HSE06": {"moments_and_shares": "Hirshfeld's and Voronoi's, in our DFT code", "nearest_atoms_of_the_replaced_atom_Å": {"O": [1.62, 1.62, 1.62, 1.62]}, "by_charge": {"+2": {"nearest_atoms_Å": {"O": [1.73, 1.73, 1.73, 1.73]}, "guest_off_its_site_Å": 0.0, "largest_move_of_a_host_atom_Å": 0.15, "the_cell's_moment_μB": 0, "highest_filled_orbital": {"eV": -0.05, "percent_on_the_guest": 0}, "lowest_empty_orbital": {"eV": 4.12, "percent_on_the_guest": 54}}, "+1": {"nearest_atoms_Å": {"O": [1.78, 1.78, 1.78, 1.78]}, "guest_off_its_site_Å": 0.0, "largest_move_of_a_host_atom_Å": 0.21, "the_cell's_moment_μB": 1, "moment_on_the_guest_μB": 0.72, "highest_filled_orbital": {"eV": 2.39, "percent_on_the_guest": 55}, "lowest_empty_orbital": {"eV": 4.68, "percent_on_the_guest": 55}}, "0": {"nearest_atoms_Å": {"O": [1.84, 1.84, 1.84, 1.84]}, "guest_off_its_site_Å": 0.0, "largest_move_of_a_host_atom_Å": 0.25, "the_cell's_moment_μB": 2, "moment_on_the_guest_μB": 1.48, "highest_filled_orbital": {"eV": 3.13, "percent_on_the_guest": 59}, "lowest_empty_orbital": {"eV": 5.92, "percent_on_the_guest": 56}}, "-1": {"nearest_atoms_Å": {"O": [1.91, 1.91, 1.91, 1.91]}, "guest_off_its_site_Å": 0.0, "largest_move_of_a_host_atom_Å": 0.35, "the_cell's_moment_μB": 3, "moment_on_the_guest_μB": 2.28, "highest_filled_orbital": {"eV": 4.21, "percent_on_the_guest": 61}, "lowest_empty_orbital": {"eV": 6.99, "percent_on_the_guest": 23}}, "-3": {"nearest_atoms_Å": {"O": [1.91, 1.98, 1.98, 2.22]}, "guest_off_its_site_Å": 0.66, "largest_move_of_a_host_atom_Å": 0.72, "the_cell's_moment_μB": 3, "moment_on_the_guest_μB": 2.32, "highest_filled_orbital": {"eV": 4.22, "percent_on_the_guest": 28}, "lowest_empty_orbital": {"eV": 6.94, "percent_on_the_guest": 30}}, "-4": {"nearest_atoms_Å": {"O": [1.91, 2.01, 2.04, 2.08]}, "guest_off_its_site_Å": 0.53, "largest_move_of_a_host_atom_Å": 1.58, "the_cell's_moment_μB": 2, "moment_on_the_guest_μB": 1.46, "highest_filled_orbital": {"eV": 4.14, "percent_on_the_guest": 56}, "lowest_empty_orbital": {"eV": 6.05, "percent_on_the_guest": 43}}}}, "DD-RSH-CAM": {"moments_and_shares": "Hirshfeld's and Voronoi's, in our DFT code", "nearest_atoms_of_the_replaced_atom_Å": {"O": [1.61, 1.61, 1.61, 1.61]}, "by_charge": {"+2": {"nearest_atoms_Å": {"O": [1.72, 1.72, 1.72, 1.72]}, "guest_off_its_site_Å": 0.0, "largest_move_of_a_host_atom_Å": 0.15, "the_cell's_moment_μB": 0, "highest_filled_orbital": {"eV": -0.05, "percent_on_the_guest": 0}, "lowest_empty_orbital": {"eV": 5.7, "percent_on_the_guest": 54}}, "+1": {"nearest_atoms_Å": {"O": [1.77, 1.78, 1.78, 1.78]}, "guest_off_its_site_Å": 0.0, "largest_move_of_a_host_atom_Å": 0.2, "the_cell's_moment_μB": 1, "moment_on_the_guest_μB": 0.74, "highest_filled_orbital": {"eV": 2.29, "percent_on_the_guest": 54}, "lowest_empty_orbital": {"eV": 6.2, "percent_on_the_guest": 56}}, "0": {"nearest_atoms_Å": {"O": [1.84, 1.84, 1.84, 1.84]}, "guest_off_its_site_Å": 0.0, "largest_move_of_a_host_atom_Å": 0.25, "the_cell's_moment_μB": 2, "moment_on_the_guest_μB": 1.52, "highest_filled_orbital": {"eV": 3.01, "percent_on_the_guest": 59}, "lowest_empty_orbital": {"eV": 7.53, "percent_on_the_guest": 57}}, "-1": {"nearest_atoms_Å": {"O": [1.91, 1.91, 1.91, 1.91]}, "guest_off_its_site_Å": 0.0, "largest_move_of_a_host_atom_Å": 0.36, "the_cell's_moment_μB": 3, "moment_on_the_guest_μB": 2.35, "highest_filled_orbital": {"eV": 4.32, "percent_on_the_guest": 62}, "lowest_empty_orbital": {"eV": 8.67, "percent_on_the_guest": 22}}, "-3": {"nearest_atoms_Å": {"O": [1.91, 1.98, 1.98, 2.23]}, "guest_off_its_site_Å": 0.65, "largest_move_of_a_host_atom_Å": 0.71, "the_cell's_moment_μB": 3, "moment_on_the_guest_μB": 2.4, "highest_filled_orbital": {"eV": 4.84, "percent_on_the_guest": 28}, "lowest_empty_orbital": {"eV": 8.67, "percent_on_the_guest": 22}}, "-4": {"nearest_atoms_Å": {"O": [1.91, 2.01, 2.05, 2.08]}, "guest_off_its_site_Å": 0.51, "largest_move_of_a_host_atom_Å": 1.55, "the_cell's_moment_μB": 2, "moment_on_the_guest_μB": 1.55, "highest_filled_orbital": {"eV": 4.39, "percent_on_the_guest": 55}, "lowest_empty_orbital": {"eV": 7.82, "percent_on_the_guest": 38}}}}}, "structure": {"host": {"relaxed_in": "r²SCAN", "relaxed_by": "our DFT code", "origin_choice": 2, "cell": {"a": 6.581, "c": 5.971}, "sites": [["Hf", "4a", 0, 0.75, 0.125], ["Si", "4b", 0, 0.25, 0.375], ["O", "16h", 0, 0.0654, 0.1948]], "starting_structure": "a measured one from the Crystallography Open Database"}, "defect_in_r²SCAN": {"supercell_vectors_Å": [[6.581, -6.581, 5.971], [6.581, 6.581, 5.971], [-6.581, -6.581, 5.971]], "the_16_nearest_atoms_from_the_guest_by_charge_Å": {"+2": [["O", 0.0, 1.33, -1.14], ["O", 1.32, -0.01, 1.14], ["O", -0.01, -1.32, -1.15], ["O", -1.32, 0.0, 1.15], ["Hf", 0.0, 0.0, -3.14], ["Hf", 0.0, 0.0, 3.14], ["O", 0.0, 2.02, 2.53], ["O", 2.02, 0.0, -2.53], ["O", -2.02, 0.0, -2.53], ["O", 0.0, -2.02, 2.53], ["O", 1.21, -3.27, 0.4], ["O", -1.21, -3.28, 0.4], ["O", -3.28, 1.21, -0.4], ["O", -3.28, -1.21, -0.4], ["O", 3.28, 1.21, -0.4], ["O", -1.21, 3.28, 0.4]], "+1": [["O", -0.14, -1.31, -1.23], ["O", 0.14, 1.31, -1.24], ["O", -1.31, -0.14, 1.24], ["O", 1.31, 0.14, 1.24], ["Hf", 0.0, 0.0, -3.1], ["Hf", 0.0, 0.0, 3.1], ["O", 2.06, -0.04, -2.57], ["O", -0.04, 2.06, 2.57], ["O", 0.04, -2.06, 2.57], ["O", -2.06, 0.04, -2.57], ["O", 3.25, -1.2, -0.39], ["O", -1.2, 3.25, 0.39], ["O", -3.25, 1.2, -0.39], ["O", 1.2, -3.25, 0.39], ["O", 3.28, 1.22, -0.41], ["O", 1.22, 3.28, 0.42]], "0": [["O", 0.0, 1.3, -1.32], ["O", 0.0, -1.31, -1.32], ["O", -1.31, 0.0, 1.32], ["O", 1.31, -0.01, 1.32], ["Hf", 0.0, 0.0, 3.08], ["Hf", 0.0, 0.0, -3.08], ["O", 0.0, 2.07, 2.59], ["O", 2.08, 0.0, -2.59], ["O", -2.08, 0.0, -2.59], ["O", 0.0, -2.08, 2.59], ["O", 3.25, 1.21, -0.41], ["O", 1.21, 3.25, 0.41], ["O", -3.26, 1.21, -0.41], ["O", -1.21, 3.25, 0.41], ["O", 1.21, -3.26, 0.41], ["O", -3.26, -1.22, -0.41]], "-1": [["O", 0.0, -1.28, -1.42], ["O", -1.28, 0.0, 1.42], ["O", 0.0, 1.28, -1.42], ["O", 1.28, -0.01, 1.42], ["Hf", 0.0, 0.0, 3.09], ["Hf", 0.0, 0.0, -3.09], ["O", 0.0, 2.1, 2.62], ["O", -2.1, 0.0, -2.62], ["O", 0.0, -2.1, 2.62], ["O", 2.1, 0.0, -2.62], ["O", 3.23, 1.21, -0.4], ["O", 1.21, 3.23, 0.4], ["O", -3.23, -1.21, -0.4], ["O", -1.21, -3.24, 0.4], ["O", -3.24, 1.21, -0.41], ["O", 3.24, -1.21, -0.41]], "-3": [["O", 0.05, 0.81, -1.75], ["O", 1.27, -0.76, 1.33], ["O", -1.27, -0.77, 1.33], ["O", 0.0, -1.85, -1.24], ["Si", 0.0, 2.36, 1.38], ["Hf", 0.01, 2.73, -1.28], ["O", 0.0, 1.37, 2.73], ["Hf", 0.0, -0.73, 3.03], ["Hf", 0.0, -0.73, -3.08], ["O", 1.31, 2.94, 0.5], ["O", -1.3, 2.96, 0.5], ["O", -3.21, 0.55, -0.4], ["O", 3.22, 0.55, -0.4], ["O", -2.09, -0.67, -2.61], ["O", 2.11, -0.68, -2.62], ["Si", -3.26, -0.67, -1.48]], "-4": [["O", 1.61, 1.03, 0.01], ["O", -1.75, -0.02, 0.97], ["O", -0.52, -1.23, -1.55], ["O", -0.59, 1.31, -1.52], ["Si", -0.27, -2.24, 0.84], ["Hf", -0.54, -0.03, 2.78], ["Hf", 2.74, -0.03, 1.3], ["O", -0.43, 2.07, 2.29], ["O", 2.88, -1.17, -0.67], ["Hf", -0.47, 0.03, -3.21], ["O", 1.67, 0.08, -2.81], ["O", -0.46, -2.12, 2.45], ["O", 0.82, -3.26, 0.11], ["O", -1.6, -3.01, 0.12], ["Si", 2.95, 0.05, -1.77], ["O", 0.72, 3.42, 0.13]]}}}, "notes": {"on all the methods": ["Charges from +2 to −4 were calculated, in a supercell of 96 atoms whose images lie 11.1 Å apart. There, at one mean-value k-point, away from Γ, VASP relaxed 88 defect structures with PBEsol, and then, with r²SCAN, the best at each charge that the defect held. A relaxation stops, often at its first step in the second functional, once it is predicted to gain under 4 meV more in the first or 8 meV in the second (16 after its first step), and that gain is counted. One that runs out of steps may have up to 50 meV left. The size correction (after Kumagai and Oba) uses a static permittivity of 11.6. Of the structures in PBEsol, 44 began from random distortions, at charges of +2, +1, 0, −1, −2, −3 and −4. Where PBEsol left other forms near the best there, the lowest few were relaxed in r²SCAN too. Last, seven in PBEsol began from the best structure of a nearby charge. That stage, with its finds carried to nearby charges, lowered the first supercell's own state by 0.12 eV at −3 and 0.38 eV at −4. Since the first supercell's size can decide between close structures, one more of them, at a charge of −4, was relaxed in r²SCAN in a larger one too. No clearly lower state came of that.", "Only the nearest neighbours are listed, so longer bonds may be left out.", "Every value leaves out spin–orbit coupling, which in r²SCAN hardly changes the host's gap.", "The host was relaxed with its symmetry kept. On a coarser k-mesh that both codes took, VASP's gap with the supercell's PAW files differs from our DFT code's in HSE06 by −0.108 eV (−1.5%), and in DD-RSH-CAM by −0.195 eV (−2.2%). The conduction-band bottom is set by our DFT code's gap, so depths below it from VASP's cells would change by as much against VASP's own.", "DD-RSH-CAM's share of exact exchange comes from the electronic permittivity in r²SCAN, and wasn't made self-consistent. Fitted to the screening in the random-phase approximation on r²SCAN's bands, its inverse range is 1.49 Å⁻¹.", "The search can still miss a lower structure. In 91 settled defects of a random sample, twelve further random starting structures at each charge that they held lowered the least energy at some Fermi level by over 0.1 eV in 11, in r²SCAN's first supercell. The median of those falls was 0.4 eV (17% of the gap), and the largest 1.9 eV. Counting unstable charges too, 27 of 424 states fell by over 0.1 eV. This record's values include no such further random structures.", "At a charge of −3 and −4, the stage with random starts replaced the search's earlier state, for a gain of under 0.5 eV. That earlier state may not have gone on to any larger supercell or hybrid, where it could be the lower. ", "To scale any error here, 0.1 eV is 1.4% of this crystal's gap in HSE06. The tests and other runs of ours that the methods' notes cite mostly used earlier builds of the programs."], "on r²SCAN": ["Aligned by the mean electrostatic potential, HSE06's valence-band top lies 0.82 eV below r²SCAN's, and its conduction-band bottom 0.48 eV above r²SCAN's, whose gap is 5.95 eV with the supercell's settings. Unless it is said below, a deep level stays put while those edges move, so its depth changes by that edge's shift.", "With r²SCAN, VASP also relaxed the states that are stable or nearly so in a larger supercell, of 252 atoms whose images lie 14.5 Å apart, and corrected them likewise. That changed their energies by −0.07 eV at +2, −0.04 eV at +1, −0.03 eV at 0, −0.04 eV at −1, 0.00 eV at −2, −0.03 eV at −3 and +0.10 eV at −4. The results include those changes, while the structures and the relaxation that follows a capture are the first cell's. Any other charge takes the change of the nearest one that was repeated. Counting from the valence-band top, the first cell alone gave (+2/+1) at 2.97 eV; (+1/0) at 3.77 eV; (0/−1) at 5.23 eV; (−1/−3) at 6.29 eV; (−3/−4) at 6.43 eV. A still larger cell might move (−3/−4) by up to as much again, either way.", "The level (−1/−3) takes more than one electron at once (negative U), and there the charge −2 lies 0.20 eV higher.", "At a charge of +2, it has 4 O at 1.75 Å, where Si had 4 O at 1.62 Å. At a charge of +1, with one unpaired electron and 82% of the atoms' spin on one Mo, it has 4 O at 1.80 Å, where Si had 4 O at 1.62 Å. At a charge of 0, with two unpaired electrons and 83% of the atoms' spin on one Mo, it has 4 O at 1.85 Å, where Si had 4 O at 1.62 Å. At a charge of −1, with three unpaired electrons and 87% of the atoms' spin on one Mo, it has 4 O at 1.92 Å, where Si had 4 O at 1.62 Å. At a charge of −3, with three unpaired electrons and 88% of the atoms' spin on one Mo, it has 4 O at 1.93 to 2.23 Å, where Si had 4 O at 1.62 Å, and lies 0.7 Å off the site, and 2 O atoms have moved 0.7 Å away from the defect's site.", "At a charge of 0 the defect can capture a hole from the valence-band top, which frees 3.78 eV. The atoms then move, by 2.0 amu^½ Å in mass-weighted distance, and give 1.07 eV to phonons, so the emission peaks at 2.72 eV. Of that relaxation, 0.35 eV is the correction for the cell's size, mostly for the ions' polarisation beyond it. The motion and its forces are only those within the cell. By the forces that set off that motion, the phonons' mean energy is 85 meV, and so the Huang–Rhys factor is 13. That makes the band 0.71 eV wide at half its height in the cold, and 0.74 eV at 300 K. The two states' parabolas cross 1.7 eV up, which is the classical barrier to capture without light. Any error in HSE06's gap passes into these energies. Stiff modes rule the phonons' mean energy, so the Huang–Rhys factor is a lower bound. This isn't the light of a transition within Mo's own d or f shells, which wasn't calculated. The hole is taken from its band's edge, though by this method it first traps itself in this crystal, by 0.36 eV, which would lower the zero-phonon line by as much. In our tests of an earlier version of this method in GaN, emission peaks were 0.15 to 0.9 eV too low, or 4 to 26% of its gap.", "Where Mo has a partly filled d or f shell, its levels are less sure, since r²SCAN misplaces such a shell. The search stops at a charge of −4, though the defect may have room for more electrons. So a level may be missing, and the formation energy too high where the Fermi level is high.", "O₂ is taken as no richer than at 1000 K and 1 bar, and all else is at 0 K. With the Fermi level less than 1.98 eV above the valence-band top, or less than 0.45 eV below the conduction-band bottom, its energy is below zero, so it would form until it had pushed the Fermi level back.", "The size correction reaches 1.8 eV in the first supercell, so the energy at a charge of −4 is less sure. By this method, the last electron at a charge of −4 is bound hardly more deeply, if at all, than one that traps itself in the perfect crystal, which gains 0.55 eV with its self-interaction avoided. So it may belong or pass to the host, and that charge may not be stable. Its structure at a charge of −4 isn't described here, and may differ by bonds that are broken or made. HSE06 often makes so wide a gap too narrow, by a few tenths of an eV or, in the widest, by over 2 eV, so levels may lie further from one edge or both than is given, and one just inside the true gap may be missed. The edges' error also passes into the formation energies of charged states, and of those with a shallow or localised carrier.", "The chemical potentials rest on energies at 0 K in r²SCAN, by our DFT code, of the elements, the host and any competing phases, each relaxed within its symmetry and searched for lower magnetic states in small cells. Those phases were picked from lists of known and predicted crystals by earlier calculations and learned potentials' estimates, so one may have been missed. Unmeasured cells that seem to be only the host with a little of the guest weren't counted.", "The formation energy depends only on the difference between the two chemical potentials, and other pairs may give the same."], "on HSE06": ["Our DFT code then relaxed the perfect cell and nine of the defect's structures in HSE06, on the same lattice. The perfect cell's atoms moved by up to 0.01 Å, which gained 0.07 eV, and the defect's structures were given the same moves beforehand. The valence-band top and the gap of 7.24 eV are HSE06's by our DFT code for the crystal's own cell, whose atoms were relaxed likewise, but on a k-mesh and with its symmetry kept. That hardly changed the gap.", "At each structure's end our DFT code searched for a lower electronic state, with the net spin free. The atoms were held in that search, so it can miss a state that is lower only once they have moved. For the states that count it found none more than 0.03 eV lower.", "With r²SCAN, VASP also relaxed the states that are stable or nearly so in a larger supercell, of 252 atoms whose images lie 14.5 Å apart, and corrected them likewise. That changed their energies by −0.07 eV at +2, −0.04 eV at +1, −0.03 eV at 0, −0.04 eV at −1, 0.00 eV at −2, −0.03 eV at −3 and +0.10 eV at −4. HSE06 wasn't run in that cell, and its energies at those charges are given the same changes. A still larger cell might move a level by up to as much again, either way. Any other charge takes the change of the nearest one that was repeated.", "As the Fermi level rises through the gap, the defect's charge goes from +2 to +1, then 0, then −1, then −3, then −4. (+2/+1) lies 2.81 eV above the valence-band top and 4.43 eV below the conduction-band bottom. (+1/0) lies 3.69 eV above the valence-band top and 3.56 eV below the conduction-band bottom. (0/−1) lies 5.14 eV above the valence-band top and 2.10 eV below the conduction-band bottom. (−1/−3) lies 6.45 eV above the valence-band top and 0.80 eV below the conduction-band bottom. It takes more than one electron at once (negative U), and there the charge −2 lies 0.19 eV higher. (−3/−4) lies 6.49 eV above the valence-band top and 0.75 eV below the conduction-band bottom.", "Counting from the valence-band top, the study from r²SCAN's energies, in the same gap, has (+2/+1) at 2.99 eV; (+1/0) at 3.78 eV; (0/−1) at 5.23 eV; (−1/−3) at 6.29 eV; (−3/−4) at 6.56 eV.", "At a charge of +2, it has 4 O at 1.73 Å, where Si had 4 O at 1.62 Å. At a charge of +1, with one unpaired electron and 73% of the atoms' spin on one Mo, it has 4 O at 1.78 Å, where Si had 4 O at 1.62 Å. At a charge of 0, with two unpaired electrons and 74% of the atoms' spin on one Mo, it has 4 O at 1.84 Å, where Si had 4 O at 1.62 Å. At a charge of −1, with three unpaired electrons and 76% of the atoms' spin on one Mo, it has 4 O at 1.91 Å, where Si had 4 O at 1.62 Å. At a charge of −3, with three unpaired electrons and 77% of the atoms' spin on one Mo, it has 4 O at 1.91 to 2.22 Å, where Si had 4 O at 1.62 Å, and lies 0.7 Å off the site, and 2 O atoms have moved 0.7 Å away from the defect's site.", "The defect's own relaxation in HSE06 gained 0.04 eV at +2, 0.04 eV at +1, 0.01 eV at 0, 0.01 eV at −1, 0.02 eV at −2, 0.02 eV at −3 and 0.03 eV at −4.", "At a charge of 0 the defect can capture a hole from the valence-band top, which frees 3.69 eV. The atoms then move, by 2.0 amu^½ Å in mass-weighted distance, and give 1.04 eV to phonons, so the emission peaks at 2.65 eV. Of that relaxation, 0.36 eV is the correction for the cell's size, mostly for the ions' polarisation beyond it. The motion and its forces are only those within the cell. By the forces that set off that motion, the phonons' mean energy is 89 meV, and so the Huang–Rhys factor is 12. That makes the band 0.72 eV wide at half its height in the cold, and 0.74 eV at 300 K. The two states' parabolas cross 1.7 eV up, which is the classical barrier to capture without light. Any error in HSE06's gap passes into these energies. Stiff modes rule the phonons' mean energy, so the Huang–Rhys factor is a lower bound. This isn't the light of a transition within Mo's own d or f shells, which wasn't calculated. This hybrid's light, as it's calculated here, wasn't checked against measurement.", "Where Mo has a partly filled d or f shell, its levels are less sure, since its starting structures and spins come from semilocal functionals, and a hybrid too can misplace such a shell. The search stops at a charge of −4, though the defect may have room for more electrons. So a level may be missing where the Fermi level is high.", "In the study in r²SCAN, the last electron at a charge of −4 is bound hardly more deeply, if at all, than one that traps itself in the perfect crystal, which gains 0.55 eV with its self-interaction avoided. So it may belong or pass to the host, and that charge may not be stable. HSE06 often makes so wide a gap too narrow, by a few tenths of an eV or, in the widest, by over 2 eV, so levels may lie further from one edge or both than is given, and one just inside the true gap may be missed."], "on DD-RSH-CAM": ["Our DFT code then relaxed the perfect cell and nine of the defect's structures in DD-RSH-CAM, on the same lattice. The perfect cell's atoms moved by up to 0.01 Å, which gained 0.30 eV, and the defect's structures were given the same moves beforehand. The valence-band top and the gap of 8.89 eV are DD-RSH-CAM's by our DFT code for the crystal's own cell, whose atoms were relaxed likewise, but on a k-mesh and with its symmetry kept. That narrowed the gap by 0.03 eV. DD-RSH-CAM's share of exact exchange falls from 100% at short range to 27% at long range, which is the inverse of the crystal's electronic permittivity, and is half way between at 0.3 Å. Where a band edge is made of d levels whose shell isn't full, DD-RSH-CAM's gap can be far too wide: by 1 to 3 eV in the monoxides from MnO to NiO (Liu et al., 2020, J. Phys.: Condens. Matter 32, 015502). In our tests it is 0.7 eV too wide in TiO₂, whose shell is empty, and in LiCoO₂, whose cobalt has no moment, it is 6.5 eV where HSE06 gives 4.2.", "At each structure's end our DFT code searched for a lower electronic state, with the net spin free. The atoms were held in that search, so it can miss a state that is lower only once they have moved. For the states that count it found none more than 0.03 eV lower.", "With r²SCAN, VASP also relaxed the states that are stable or nearly so in a larger supercell, of 252 atoms whose images lie 14.5 Å apart, and corrected them likewise. That changed their energies by −0.07 eV at +2, −0.04 eV at +1, −0.03 eV at 0, −0.04 eV at −1, 0.00 eV at −2, −0.03 eV at −3 and +0.10 eV at −4. DD-RSH-CAM wasn't run in that cell, and its energies at those charges are given the same changes. A still larger cell might move a level by up to as much again, either way. Any other charge takes the change of the nearest one that was repeated.", "As the Fermi level rises through the gap, the defect's charge goes from +2 to +1, then 0, then −1, then −3, then −4. (+2/+1) lies 3.61 eV above the valence-band top and 5.28 eV below the conduction-band bottom. (+1/0) lies 4.41 eV above the valence-band top and 4.48 eV below the conduction-band bottom. (0/−1) lies 6.04 eV above the valence-band top and 2.86 eV below the conduction-band bottom. (−1/−3) lies 7.68 eV above the valence-band top and 1.22 eV below the conduction-band bottom. It takes more than one electron at once, but there the charge −2 lies 0.07 eV higher, so near that a negative U isn't shown. (−3/−4) lies 7.89 eV above the valence-band top and 1.00 eV below the conduction-band bottom.", "Counting from the valence-band top, the study from r²SCAN's energies, in HSE06's gap of 7.2 eV, has (+2/+1) at 2.99 eV; (+1/0) at 3.78 eV; (0/−1) at 5.23 eV; (−1/−3) at 6.29 eV; (−3/−4) at 6.56 eV. That puts (+2/+1) 4.25 eV, (+1/0) 3.46 eV, (0/−1) 2.02 eV, (−1/−3) 0.96 eV and (−3/−4) 0.69 eV below HSE06's conduction-band bottom.", "At a charge of +2, it has 4 O at 1.72 Å, where Si had 4 O at 1.61 Å. At a charge of +1, with one unpaired electron and 75% of the atoms' spin on one Mo, it has 4 O at 1.78 Å, where Si had 4 O at 1.61 Å. At a charge of 0, with two unpaired electrons and 76% of the atoms' spin on one Mo, it has 4 O at 1.84 Å, where Si had 4 O at 1.61 Å. At a charge of −1, with three unpaired electrons and 79% of the atoms' spin on one Mo, it has 4 O at 1.91 Å, where Si had 4 O at 1.61 Å. At a charge of −3, with three unpaired electrons and 80% of the atoms' spin on one Mo, it has 4 O at 1.91 to 2.23 Å, where Si had 4 O at 1.61 Å, and lies 0.7 Å off the site, and 2 O atoms have moved 0.7 Å away from the defect's site.", "The defect's own relaxation in DD-RSH-CAM gained 0.06 eV at +2, 0.04 eV at +1, 0.01 eV at 0, 0.01 eV at −1, 0.07 eV at −2, 0.04 eV at −3 and 0.10 eV at −4.", "At a charge of +1 the defect can capture an electron from the conduction-band bottom, which frees 4.48 eV. The atoms then move, by 1.9 amu^½ Å in mass-weighted distance, and give 1.24 eV to phonons, so the emission peaks at 3.24 eV. Of that relaxation, 0.36 eV is the correction for the cell's size, mostly for the ions' polarisation beyond it. The motion and its forces are only those within the cell. By the forces that set off that motion, the phonons' mean energy is 100 meV, and so the Huang–Rhys factor is 12. That makes the band 0.83 eV wide at half its height in the cold, and 0.85 eV at 300 K. The two states' parabolas cross 2.1 eV up, which is the classical barrier to capture without light. Any error in DD-RSH-CAM's gap passes into these energies. Stiff modes rule the phonons' mean energy, so the Huang–Rhys factor is a lower bound. This isn't the light of a transition within Mo's own d or f shells, which wasn't calculated. This hybrid's light, as it's calculated here, wasn't checked against measurement.", "Where Mo has a partly filled d or f shell, its levels are less sure, since its starting structures and spins come from semilocal functionals, and a hybrid too can misplace such a shell. The search stops at a charge of −4, though the defect may have room for more electrons. So a level may be missing where the Fermi level is high.", "In the study in r²SCAN, the last electron at a charge of −4 is bound hardly more deeply, if at all, than one that traps itself in the perfect crystal, which gains 0.55 eV with its self-interaction avoided. So it may belong or pass to the host, and that charge may not be stable."]}, "run_times": ["HSE06 single point, with a search for lower states, in our DFT code, 2 runs (96 atoms): 658 to 1,162 s each on 8 vCPUs (AMD EPYC).", "HSE06 relaxation, with a search for lower states, in our DFT code, 11 runs (96 atoms): 410 to 8,353 s each on 8 vCPUs (AMD EPYC, Intel Xeon).", "HSE06 band edges of the host in our DFT code (12 atoms): 18 s on 16 vCPUs (AMD EPYC).", "HSE06 relaxation of the host's own cell in our DFT code (12 atoms): 39 s on 8 vCPUs (AMD EPYC).", "HSE06 band edges of the host in our DFT code (12 atoms): 88 s on 8 vCPUs (Intel Xeon).", "DD-RSH-CAM single point, with a search for lower states, in our DFT code, 2 runs (96 atoms): 839 to 3,076 s each on 8 vCPUs (AMD EPYC, Intel Xeon).", "DD-RSH-CAM relaxation, with a search for lower states, in our DFT code, 10 runs (96 atoms): 620 to 7,066 s each on 8 vCPUs (AMD EPYC, Intel Xeon).", "DD-RSH-CAM band edges of the host in our DFT code (12 atoms): 33 s on 16 vCPUs (AMD EPYC).", "DD-RSH-CAM relaxation of the host's own cell in our DFT code (12 atoms): 637 s on 8 vCPUs (Intel Xeon).", "DD-RSH-CAM band edges of the host in our DFT code (12 atoms): 148 s on 8 vCPUs (Intel Xeon).", "HSE06 single point of a reference in our DFT code, 2 runs (1 to 2 atoms): 11 to 21 s each on 8 vCPUs (AMD EPYC).", "r²SCAN single point, with a search for lower states, in our DFT code, 7 runs (96 atoms): 58 to 549 s each on 8 vCPUs (AMD EPYC, Intel Xeon).", "r²SCAN single point of a reference in our DFT code, 2 runs (1 to 2 atoms): 3 to 4 s each on 8 vCPUs (AMD EPYC).", "G₀W₀ of the host in our DFT code (12 atoms): 10 s on 16 vCPUs (AMD EPYC).", "G₀W₀ of a doped supercell in our DFT code (96 atoms): 180 s on 16 vCPUs (Intel Xeon)."]}